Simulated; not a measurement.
{"formula": "Np3As4", "space_group": "I-43d", "property": "orbital make-up of the electronic states", "method": {"name": "r²SCAN, with Löwdin's projections of the states", "program": "our DFT code", "known_error": "In our tests on 61 crystals, our DFT code and VASP agreed within 0.05 eV on a centre and 1 point on a share nine times in ten, but another choice of orbitals often changes a share by 10 to 60% of itself, and typically moves a centre by 0.1 eV, or by 0.3 for an early metal's d and 0.7 for a metal's p."}, "notes": ["Our DFT code projects the states on free atoms' orbitals, made orthogonal by Löwdin's method, and our own script averages over energy, so counts and shares are approximate.", "A shell's centre is the mean energy of the middle 80% of its filled states, over all its element's atoms, and its marks are the means around their 10% and 90% points. Its count includes its share of the bonds, so a formally empty shell has one too.", "Energies are from the Fermi level, and states are counted down to −12 eV, or −17 for Np 6d, As 4s and As 4p. A shell may have gaps between its marks, so its centre is a mean and needn't be a level. Weight in a distant band can pull a mark far out, and the centre too.", "In reality the 5f states of Np are much changed by spin–orbit coupling and by correlation, which are left out, so their figures are only a rough guide.", "Densities of states are of both spins, and are converged to about 5%, except beside narrow peaks and in dips. Those at the Fermi level are averaged over about 0.1 eV, so beside a steep edge they take in its tail.", "The rest of the states lies in shells that aren't named, such as most elements' outer s, or in no orbital, as between the atoms. Most metals' empty p shells aren't projected on, so their neighbours' counts and shares take in part of that weight.", "The d shell of Np is wide enough to take in part of the neighbours' states, so its weight in the filled states and at the Fermi level can be too high.", "The remaining notes are on the crystal's structure and ground state.", "A partly filled 5f shell has several states in r²SCAN, and a calculation can end in one that is up to 0.1 eV per atom above the lowest, with another gap and another ranking of the magnetic orders. In our tests, r²SCAN's volumes for metals with moments on uranium, plutonium or americium ran from 6% too small to 15% too large.", "The ground state's moments on neptunium are the spins alone, without the orbital moments that spin–orbit coupling brings. The real moments on neptunium, and their order, may be quite different, and in many such metals they vanish.", "DFT can miss strong correlation in the 5f bands of neptunium, so the real states at the Fermi level may be quite different.", "r²SCAN can give a metal moments that are too large, or that the real one lacks, and can choose the wrong order."], "caution": "The crystal's structure or ground state is in some doubt; see the notes after the results.", "structure": {"cell": {"a": 8.674}, "sites": [["Np", "12a", 0.375, 0, 0.25], ["As", "16c", 0.0778, 0.0778, 0.0778]], "relaxed_in": "r²SCAN", "starting_structure": "a calculated one from the Materials Project"}, "values": {"filled_shells": {"Np 6d": {"electrons_per_atom": 2.4, "centre_eV": null, "lower_mark_eV": null, "upper_mark_eV": -0.7}, "Np 5f": {"electrons_per_atom": 4.0, "centre_eV": -0.86, "lower_mark_eV": -1.8, "upper_mark_eV": -0.4}, "As 4s": {"electrons_per_atom": 1.5, "centre_eV": -10.23, "lower_mark_eV": -11.0, "upper_mark_eV": -8.3}, "As 4p": {"electrons_per_atom": 3.4, "centre_eV": -2.29, "lower_mark_eV": -4.0, "upper_mark_eV": -0.7}}, "states_at_the_fermi_level_per_eV_per_atom": 0.7, "mean_states_per_eV_per_atom_in_ranges_from_the_fermi_level": {"−1.5 to 0 eV": 1.69, "−0.3 to 0 eV": 0.7, "0 to 0.3 eV": 0.68, "0 to 1.5 eV": 1.02}, "shares_at_the_fermi_level_percent": {"Np 5f": 51, "As 4p": 32, "Np 6d": 14, "As 4s": 1, "the rest": 2}, "states_at_the_fermi_level_per_eV_per_atom_of_its_element": {"Np 6d": 0.23, "Np 5f": 0.84, "As 4s": 0.012, "As 4p": 0.39}}, "ground_state": {"method": "r²SCAN", "program": "our DFT code", "energy_above_hull_meV_per_atom": 33, "magnetic_order": "antiferromagnetic"}, "notes_on_the_results": {"notes": ["Part of Np 6d lies far down, among the s bands, which pull its lower mark down to −10.2 eV, and can pull its centre too, which comes out at −3.23 eV, so neither is given as a value.", "Within 1.5 eV of the Fermi level the density of states, per eV and atom and averaged over about 0.1 eV, is highest (3.01) at −0.75 eV. It stays above half of that from −1.43 to −0.48 eV. Within 1.5 eV of the Fermi level it is lowest (0.20) at +0.80 eV.", "The remaining notes are on the crystal's structure and ground state.", "In its magnetic order, a distortion strains the crystal by up to 0.8% and shifts atoms by up to 0.02 Å, which is averaged out in the structure that is given."]}, "run_times": {"this_property": ["Our DFT code, r²SCAN single point with density of states (14 atoms, 6×6×6 k-mesh, 11×11×11 k-mesh for the density of states, spin-polarised): 20 min on 16 vCPUs (AMD EPYC)."]}}